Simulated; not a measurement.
{"formula": "LaCo2Ge2", "space_group": "I4/mmm", "property": "surface energy and work function", "of": {"face": "(0 0 1)", "terminations": ["Ge, with 2 Co at 1.13 Å beneath it as cut", "La, with Ge at 1.39 Å beneath it as cut"]}, "method": {"name": "r²SCAN on a slab", "program": "dft", "known_error": "In our r²SCAN tests on four faces of Fe and Ni, work functions were 0.25 to 1.0 eV too low, and Fe's mean surface energy matched measurement; other magnets' are untested."}, "notes": ["Those differ slightly, which adds to the error of any difference between the runs, and can by itself fail a check.", "The slab was started in the crystal's magnetic order, and no other was tried at the face.", "The surface stress is rough: in our test on one face of a metal, it went from 0.8 to 1.9 N/m with the mesh and the thickness.", "The moments are sizes, for each element's outermost atoms, however deep those lie. Each is within a sphere whose radius is about 0.4 of its atom's shortest bond, so a change in that bond at the face changes the value by that alone.", "The slab's two sides differ, so its energy and stress are their means, and any pair of numbers is in the order of the terminations.", "The slab is bare and stoichiometric. A learned potential (PET-OMat) chose its cut and starting positions, from which r²SCAN relaxed it, with its middle held. A reconstruction may have been missed, and no other thickness was tried.", "The remaining notes are on the crystal's structure and ground state.", "r²SCAN can give a metal moments that are too large, or that the real one lacks, and can choose the wrong order."], "caution": "The crystal's structure or ground state is in some doubt; see the notes after the results.", "structure": {"cell": {"a": 4.141, "c": 10.112}, "sites": [["La", "2a", 0, 0, 0], ["Co", "4d", 0, 0.5, 0.25], ["Ge", "4e", 0, 0, 0.3621]], "relaxed_in": "r²SCAN", "starting_structure": "a calculated one from the Materials Project", "slab": {"atoms": 30, "thickness_A": 15.2, "surface_cell": {"a": 5.93, "b": 5.78, "gamma": 90.0}}}, "values": {"mean_surface_energy_J_per_m2": 1.26, "work_function_eV": [4.87, 2.23], "mean_tensile_surface_stress_averaged_over_directions_N_per_m": 0.7, "outer_atoms_move_out_from_slab_middle_A": [{"Ge": -0.13}, {"La": -0.34}], "moment_within_spheres_of_topmost_atoms_μB": [{"Co": 1.07}, {"Co": 1.18}], "their_moment_within_spheres_in_the_crystal_μB": [{"Co": 1.15}, {"Co": 1.15}]}, "ground_state": {"method": "r²SCAN", "program": "dft", "energy_above_hull_meV_per_atom": 0, "magnetic_order": "antiferromagnetic"}, "notes_on_the_results": {"notes": ["The cut breaks 23.3 La–Co (3.27 Å), 23.3 La–Ge (3.21 to 3.28 Å) and 5.8 Ge–Ge (2.79 Å) bonds per nm², for the two new faces together.", "Another cut of this face gives 1.27 J/m².", "The remaining notes are on the crystal's structure and ground state.", "In its magnetic order, a distortion strains the crystal by up to 1.2%, which is averaged out in the structure that is given."]}, "run_times": {"this_property": ["The learned potential PET-OMat, first guess at the structure, which DFT may not use (10 atoms): 10 s on 4 vCPUs (AMD EPYC).", "The learned potential PET-OMat, screening and relaxations of candidate slabs, 3 runs (at most 96 atoms): from 47 s (1 face) to 3.1 min (12 faces) on 16 vCPUs (AMD EPYC), summing to 5.2 min.", "r²SCAN relaxation in a fixed cell, 4 runs (spin-polarised, cell with vacuum): from 65 s (30 atoms, 49 k-points, 5 steps) to 3.6 min (30 atoms, 35 k-points, 12 steps) on 16 vCPUs (AMD EPYC), summing to 10 min.", "r²SCAN single point, 8 runs (spin-polarised): from 62 s (10 atoms, 1,300 k-points) to 2.7 min (30 atoms, 100 k-points, cell with vacuum) on 16 vCPUs (AMD EPYC), summing to 14 min.", "r²SCAN single point (60 atoms, 35 k-points, spin-polarised, cell with vacuum): 6.2 min on 32 vCPUs (AMD EPYC).", "r²SCAN relaxation in a fixed cell (60 atoms, 20 k-points, spin-polarised, cell with vacuum, 7 steps): 3.5 h on 16 vCPUs (AMD EPYC).", "Together these used 68 vCPU-hours.", "These runs were for 5 cuts of its faces together."]}}